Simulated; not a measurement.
{"series": "CuH*, on the clean faces of conductors", "what_changes": "the face", "about": "These values are gathered from the members' own records, and the series may have further members that aren't given here. A pair of members is compared in the methods that have both. The methods disagree on it if two put it in opposite orders, each by more than any stated margin, and it's otherwise too close to tell if one is within that margin. Signs are counted likewise. A percentage is null where the mean size is within the margin. Agreement between methods doesn't show that they're right.", "quantities": [{"quantity": "the energy of Cu(solid) + 0.5 H2(g) → CuH*, in eV", "methods_and_checks": ["Plane-wave PAW DFT. rev-vdW-DF2 made the structures and vibrations, from starts that learned potentials proposed, and r²SCAN+rVV10, optB88-vdW and RPBE are single points on those structures. optB88-vdW is close kin to rev-vdW-DF2, so their agreement shows little, and RPBE has no dispersion, so it binds large fragments too weakly. A star marks what is adsorbed. Each fragment is alone in its cell on a clean face, where a film that grows is crowded and rough. Energies are electronic, with no zero-point energy unless they say so. Against 9 binding energies of H, O and small molecules on Ru, Rh and Ir, derived from measurements, the mean absolute error was 0.33 eV (29% of the mean size) in rev-vdW-DF2, 0.49 (43%) in r²SCAN+rVV10, 0.33 (29%) in optB88-vdW and 0.29 (25%) in RPBE. In rev-vdW-DF2, all of them were too strong. RPBE's error is mostly that of NH₃ and two alkanes, which it binds too weakly or not at all. In rev-vdW-DF2, 7 differences between them of over 0.2 eV (0.61 on average) were 25% off, and 100% had the right sign. So rev-vdW-DF2 missed our pass mark (0.2 eV and 25%, with differences under 50% off and 85% right in sign). Trends between faces are barely tested. No measured case had a halogen, a precursor or a large ligand, or was on Mo or a compound. In all 26 whole reactions that were checked against tabulated enthalpies (of metal halides, carbonyls and RuO₄), all four methods put the way from the gaseous precursor to the film too far uphill, by a mean 1.6 to 1.9 eV a molecule (47% to 57% of the mean size). Their spread doesn't show this error, and how it's shared among the steps is unknown."], "members": [{"member": "Cu(111)", "rev-vdW-DF2": 0.84, "r²SCAN+rVV10": 0.82, "optB88-vdW": 0.86, "RPBE": 0.88}, {"member": "η₂-CuAl(001)", "rev-vdW-DF2": -0.18, "r²SCAN+rVV10": -0.1, "optB88-vdW": -0.22, "RPBE": -0.18}, {"member": "θ-CuAl₂(001)", "rev-vdW-DF2": 0.07, "r²SCAN+rVV10": 0.16, "optB88-vdW": 0.05, "RPBE": -0.03}, {"member": "θ-CuAl₂(101)", "rev-vdW-DF2": -0.1, "r²SCAN+rVV10": -0.21, "optB88-vdW": -0.06, "RPBE": -0.11}], "agreement": {"margin": 0.05, "all methods but RPBE": {"on_each_member's_sign": {"agree": 3, "disagree": 0, "too_close_to_tell": 1}, "on_each_pair's_order": {"agree": 5, "disagree": 1}}, "all methods": {"on_each_member's_sign": {"agree": 3, "disagree": 0, "too_close_to_tell": 1}, "on_each_pair's_order": {"agree": 5, "disagree": 1}}, "r²SCAN+rVV10 against rev-vdW-DF2": {"on_each_member's_sign": {"agree": 4, "disagree": 0}, "on_each_pair's_order": {"agree": 5, "disagree": 1}, "mean_difference": 0.01, "mean_absolute_difference_as_percent_of_the_mean_size": 25.2, "mean_absolute_difference_in_changes_between_members_as_percent_of_their_mean_size": 21.7}, "optB88-vdW against rev-vdW-DF2": {"on_each_member's_sign": {"agree": 3, "disagree": 0, "too_close_to_tell": 1}, "on_each_pair's_order": {"agree": 6, "disagree": 0}, "mean_difference": 0.0, "mean_absolute_difference_as_percent_of_the_mean_size": 10.1, "mean_absolute_difference_in_changes_between_members_as_percent_of_their_mean_size": 8.7}, "RPBE against rev-vdW-DF2": {"on_each_member's_sign": {"agree": 3, "disagree": 0, "too_close_to_tell": 1}, "on_each_pair's_order": {"agree": 6, "disagree": 0}, "mean_difference": -0.0175, "mean_absolute_difference_as_percent_of_the_mean_size": 12.6, "mean_absolute_difference_in_changes_between_members_as_percent_of_their_mean_size": 13.3}}}]}